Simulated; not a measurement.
{"film": "NiAl", "face": "NiAl(110)", "precursor": "Ni(CH2CHCH2)2", "co_reactants": ["AlH3(N(CH3)3)"], "about": "A calculated cycle of thermal atomic layer deposition (ALD), in growth on one face of the film itself, so it says nothing of nucleation on another material. Its values are calculated, and use a measurement only where they say so. The precursor and the process may never have been tried, and volatility wasn't calculated. * marks an adsorbed species, (g) a gas and (s) a solid. Formulas show which atoms are joined, and no multiple bonds.", "caveat": "In rev-vdW-DF2's tests of this slab with Cl, CO and an adatom, a finer k-mesh than the energies' moved an energy of adsorption by up to 0.02 eV (1.2%), a wider cell (where the site was the same) by 0.01 eV (1.1%), and more held layers by 0.04 eV (2.9%), where the percentages are of those energies' mean size.", "series": ["Thermal ALD on NiAl(110) with AlH3(N(CH3)3), in which the metal's precursor changes", "Thermal ALD on NiAl(110) from Ni(CH2CHCH2)2, in which the co-reactant changes", "Thermal ALD from Ni(CH2CHCH2)2 and AlH3(N(CH3)3), in which the film or its face changes"], "conditions": "Ni(CH2CHCH2)2 at 10 Pa for 2 s, then AlH3(N(CH3)3) at 100 Pa for 10 s, each followed by 5 s in vacuum.", "method": {"slab": "The slab was cut from the crystal at rev-vdW-DF2's lattice (a = 2.881 Å), and is 6.2 Å thick, with its lowest 50% of atoms held and Al and Ni outermost. In rev-vdW-DF2 it had the lowest surface energy of 8 endings of 5 low-index faces that aren't polar, each in its smallest cell, at chemical potentials midway between those of the film's equilibria with its two neighbouring solids.", "dft": "Plane-wave PAW DFT in our DFT code. Each adsorbed fragment and each step was calculated alone on a slab about 11 to 14 Å wide. Learned potentials proposed poses and paths, and rev-vdW-DF2 gave the structures and the adsorbates' harmonic vibrations. r²SCAN+rVV10, optB88-vdW and RPBE are single points on those. optB88-vdW is close kin to rev-vdW-DF2, so their agreement shows little. RPBE has no dispersion, and can leave a molecule unbound on those structures, which acts as a false barrier to its landing, so its kinetics means little for bulky precursors.", "network": "The steps were listed by rule: the loss of each ligand, the scissions of small fragments, chosen transfers of H and of ligands, and the ways to volatile products. A step outside that list may be faster. A metal complex or silane that any of our cycles doses is taken only in the pose in which it lands, even where a step makes it on the face. Some have a form that is lower by 0.2 to about 2 eV, so such a step can be far too slow. A larger ligand breaks down only by the one or two routes that a rough search with the learned potential PET-MAD found easiest, and takes H in one order. That choice matters: for one Ru precursor, adding other cycles' carbon fragments cut the growth 7 to 600 times, and the precursor's own deposition thousands of times. The co-reactant by itself runs on all this cycle's steps, which depend on the precursor's ligands, so its own deposit, and whether growth counts as self-limited, can differ greatly between cycles on one face.", "rates": "Harmonic transition-state theory, on the adsorbates' own modes less a saddle's lowest, with those under 50 cm⁻¹ raised to that, and ideal gases with their full entropy. There's no tunnelling, and equivalent paths count once. Diffusion and a molecule's landing in its adsorbed state are assumed to have no barrier. An atom joins or leaves a solid, with no barrier, as a bare adatom. On a flat face a lone one usually lies well above the solid, so the last ligand may leave more easily at a real step or island. A metal atom can also do so with one of the face's O, as at a kink, and in a further run with one halogen. Either can give etching, which may or may not be real. Where DFT's layers of a compound film's own elements, or of Al or Zn, gather into islands, atoms also pass straight between those and the solids, which can speed etching as well as growth, though a step's values are a lone adatom's. Other atoms first have to leave theirs.", "simulation": "Our own mean-field rate equations, with 15 sites a nm² and nothing fitted to measurements, ran from the clean face for up to 100 cycles. Residues can go on building up for thousands, so even a growth that isn't marked as still changing may later fall, or stop. By-products never return, one with a metal, Si or B but no C or H leaves no faster than its vapour pressure in that functional allows (where it isn't also a reactant, and the calculated solids and 100 Pa of O2 can make it up; RPBE's is often many powers of ten above the others', and can give false etching), and the face keeps its structure. In a cycle, residues stay on top and block the face, and a solid that their chemical potentials favour is only noted. The precursor was also run by itself, on the steps that all its cycles on this face share, and once more with its metal's carbides, nitrides, oxides and phosphides free to grow and one atomic layer of the film within reach. Any carbon of its own can also become graphite, with no barrier, in a third such run, and in no other. In those three its own O, and its N except on a nitride, are crowded as its other fragments are. No other solid has a surface of its own, so the model can miss the growth of an oxide that ends a real window. The cycles ended sooner only where they repeated exactly, or were very slow to integrate. Any others are marked as still changing if their deposit varied by over 5% plus 0.005 atoms a nm² in the last 30, unless they swing. A swing's mean can depend on the time steps. The metal and each calculated compound of the film's two elements can grow, with no barrier to nucleation or to mixing, though a bare metal atom reaches a compound only through its pure solid, and one atomic layer of the earlier film can react in each cycle, or in the whole of a reactant's run by itself. Many windows rest on that depth. Bare foreign adatoms that are under 1e-20 a site name no solid, unless the face also holds islands of them, or bare carbon chains.", "crowding": "A fragment's binding weakens as in DFT's layers of it, or of one with the same two or more atoms other than H, and steeply beyond the densest, which a small cell can make too sharp for a large ligand. Any other, and NH3, is raised by the layer's spreading pressure times its van der Waals footprint, and if it's volatile by at most its binding. Any attraction in DFT's layers is left out, unless single atoms gather into islands. A gas with a calculated vapour pressure counts as volatile above 1e-4 Pa, a sharp switch that can itself start or stop the growth. Only this cycle's own layers lend their curves, so another cycle on this face may crowd the same fragment differently. A molecule that may lie on top of the layer takes almost no room, so one that evaporates slowly can pile up past a layer. A metal complex's saddle is raised as its reactants are, and any other by the mean of its two sides. There are no hydrogen bonds between unlike species, so NH3 and H2O are hindered too much. In 5678 of our rev-vdW-DF2 calculations of a fragment or a saddle in a layer of another, made after this rule was chosen, the mean rise was 0.52 eV, and 0.80 eV by this rule, whose mean error was 0.50 eV (77% of the rises' mean size). 40% of those layers were of O, CO, Cl or F, and 75% on pure metals. A full layer can jam, since a step's products need their whole size in it, which can give a false lack of growth. Growth can be very sensitive to those sizes: making one residue 7% smaller cut one cycle's a hundredfold, and giving fragments that differ only in H their own sizes, in place of one, moved some onsets by over 200 K, in several functionals alike. The model also assumes that H crowds only H, that bare metal atoms crowd only each other, that a co-reactant's own O, N, halogen, Si, B, Al or Zn species crowd only each other (but for O beside a halide or oxide precursor), and that all the rest crowd each other. In DFT's layers those groups do crowd each other. The assumption stands in for a real layer's defects and for reactions on top of it, so the groups' amounts can add up to more than a real face holds. One further run has a single group. Where a layer was calculated in two cells, and its lone fragment binds more strongly in the wider one than in the narrower, that gain is left out, as is any smaller repulsion. Once off its Al, the alane's amine is crowded with the precursor's residues, on its own layer's curve, but is raised by at most its binding."}, "checks_against_measurements": ["This model missed our pass mark against published processes (70% of each outcome right, and temperatures within 50 K, better than guessing their median and 75% in order). So did an earlier version, whose cases guided its changes. It ran at its own doses, on flat faces, and is fitted to no case, but wasn't built blind to any. Growth counted, self-limited or not, at any temperature that the paper tried, unless one foreign solid stayed favoured. The figures are rev-vdW-DF2's. Its new cases are too few for a pass. Of 6 processes that grew the metal, it grew it in 3, but all of those are just old cases with one more dose. In 6 that grew an oxide or a nitride, it grew no metal, but nothing else either. For 7 precursors, its temperatures of decomposition were a mean 219 K from the published ones (42% of the absolute temperature; +162 K with its sign), or 120 K (23%; +40 K) if their carbon can become graphite, against 85 K for guessing their median. Many of the published ones are only upper bounds, and one is disputed. On the old cases, which are no test of the changes, it grew the metal in 19 of the 24 that did (RPBE in 4, and rev-vdW-DF2 in 2 if every adsorbate crowds every other), and wrongly in 3 of the 11 that didn't. It was off by 78 K (16%; +58 K) in 18 lowest reported temperatures of growth, against 47 K for guessing, and by 267 K (50%; +255 K) in 8 of decomposition, or 126 K (24%; +37 K) with graphite, against 86 K. Temperatures outside 50 to 650 °C count as those ends, and without graphite 9 of the 15 precursors didn't decompose below 650 °C. Most of the processes that grew the metal burn the ligands of Ru, Rh or Ir, and none confirms the model's growth from a chloride, or of a silicide or an aluminide.", "Against the tabulated enthalpies of 26 whole reactions of 12 precursors (halides, carbonyls and RuO₄), for each molecule of precursor, the mean absolute error was 1.57 eV (47% of the mean size) in rev-vdW-DF2, 1.59 (47%) in r²SCAN+rVV10, 1.94 (57%) in optB88-vdW and 1.76 (52%) in RPBE. Every one was too far uphill in every method, so the methods' spread doesn't show this error. VASP repeated three of them in all but RPBE, and was a further 0.05 to 0.36 eV uphill (2% to 13% of the error). In rev-vdW-DF2, 93 differences between them of over 0.3 eV (5.1 on average) were 15% off, and 95% had the right sign. So rev-vdW-DF2 missed our pass mark (0.5 eV and 15%). For 3 that burn two precursors' ligands, the mean absolute error was 5.53 eV (8.9% of the mean size) in rev-vdW-DF2, 4.46 (7.1%) in r²SCAN+rVV10, 5.67 (9.1%) in optB88-vdW and 4.88 (7.8%) in RPBE. So rev-vdW-DF2 missed our pass mark (the same).", "Against 15 barriers of small molecules on Ru, Rh, Ir and NiAl, derived from measurements (three are those of functionals that match molecular beams, one of them RPBE), the mean absolute error was 0.41 eV (46% of the mean size) in rev-vdW-DF2, 0.50 (55%) in r²SCAN+rVV10, 0.35 (39%) in optB88-vdW and 0.16 (18%) in RPBE. On average rev-vdW-DF2 put the 7 from the gas 0.56 eV (77%) too low, the 5 splittings on the surface 0.29 eV (31%) too low and the 3 recombinations 0.28 eV (22%) too high. In rev-vdW-DF2, 29 differences between them of over 0.2 eV (0.87 on average) were 58% off, and 86% had the right sign. So rev-vdW-DF2 missed our pass mark (0.2 eV and 25%, with differences under 50% off and 85% right in sign). RPBE met it. Trends between faces are barely tested. No measured case had a halogen, a precursor or a large ligand, or was on Mo or a silicide.", "Against 9 binding energies of H, O and small molecules on Ru, Rh and Ir, derived from measurements, the mean absolute error was 0.33 eV (29% of the mean size) in rev-vdW-DF2, 0.49 (43%) in r²SCAN+rVV10, 0.33 (29%) in optB88-vdW and 0.29 (25%) in RPBE. In rev-vdW-DF2, all of them were too strong. RPBE's error is mostly that of NH₃ and two alkanes, which it binds too weakly or not at all. In rev-vdW-DF2, 7 differences between them of over 0.2 eV (0.61 on average) were 25% off, and 100% had the right sign. So rev-vdW-DF2 missed our pass mark (0.2 eV and 25%, with differences under 50% off and 85% right in sign). Trends between faces are barely tested. No measured case had a halogen, a precursor or a large ligand, or was on Mo or a compound."], "this_network": {"fragments": 64, "steps": {"with a saddle": 97, "with an estimated top": 1}, "layers": 15}, "how_steps_are_given": "Each functional's list is the reaction energy and the barrier (electronic, in eV), and log10 of the rate constant per second at 200, 300 and 400 °C. All are for the bare face, and count from reactants that lie apart, so crowding changes them. A rate is the constant times each reactant's coverage, and a landing's is for one site at its dose's pressure. The bonds and the prefactor are rev-vdW-DF2's, and the prefactor goes with the electronic barrier at 300 °C. The lists of fastest steps rank only scissions, chosen transfers and desorption, and not additions or most other reverse steps, which may be faster.", "cycle": {"simulation": "rev-vdW-DF2's at 125 °C", "outcome": "the cycles deposit an excess of the co-reactant's metal, off the film's composition, with solid Al4C3 favoured; the co-reactant by itself, from the clean face, goes on depositing its own metal", "its last cycle's balance for each Ni atom, to two figures, without traces but with side reactions, which an endless supply of gas can make huge": "1.2e+07 AlH3(N(CH3)3)(g) + Ni(CH2CHCH2)2(g) → 0.027 Ni2Al3(s) + 0.94 NiAl3(s) + 1.2e+07 Al(s) + 0.25 AlH2(CH2CHCH2)(g) + 1.2e+07 N(CH3)3(g) + 1.4 CH3CHCH2(g) + 0.43 C2H6(g) + 1.7e+07 H2(g)", "route": "One closed route along that cycle's net flows, for one unit of NiAl3. Others run beside it, so its net reaction needn't be the balance.", "net": {"reaction": "3 AlH3(N(CH3)3)(g) + Ni(CH2CHCH2)2(g) → NiAl3(s) + 3 N(CH3)3(g) + 2 CH3CHCH2(g) + 7/2 H2(g)", "electronic energy, and free energy at 200, 300 and 400 °C with each gas at 1 bar, in eV": {"rev-vdW-DF2": [-3.26, -6.0, -6.57, -7.14], "r²SCAN+rVV10": [-3.26, -6.0, -6.57, -7.14], "optB88-vdW": [-2.71, -5.45, -6.02, -6.59], "RPBE": [-3.89, -6.62, -7.19, -7.76]}, "agreement": "The functionals agree on the sign at 300 °C, where they differ by up to 1.17 eV, or 18% of its mean size.", "by_other_methods": {"about": "Enthalpy at 298 K, partly from measurement. The gases and the solid's free atoms are in each method, in Gaussians, with rev-vdW-DF2's vibrations. The atoms condense by their elements' measured enthalpies of sublimation (CRC Handbook, 2000), and a compound forms from its elements in rev-vdW-DF2. It has no spin–orbit coupling, whose lowering of a heavy atom would put deposition further downhill. No rate or simulation uses it. Against the tabulated enthalpies of 12 reductions of gaseous halides and oxides by H₂, the mean absolute error was 0.46 eV (20% of the mean size) in ωB97M-V, 0.55 (23%) in ωB97M(2) and 0.35 (15%) in CCSD(T). So ωB97M-V missed our pass mark (0.5 eV and 15%). On the 26 reactions by which the slabs' methods were checked, the mean absolute error was 0.72 eV (21% of the mean size) in ωB97M-V, 0.85 (25%) in ωB97M(2) and 0.32 (9.4%) in CCSD(T). On the 3 that burn ligands, the mean absolute error was 1.68 eV (2.7% of the mean size) in ωB97M-V, 1.68 (2.7%) in ωB97M(2) and 0.32 (2.1%) in CCSD(T) (on the 1 that gave a value). No scored case had Rh or Ir. The double hybrid ωB97M(2) can break down on Ni and Co complexes: it gives 4.0 eV for Ni(CO)4 → Ni + 4 CO, over twice CCSD(T)'s 1.9. No scored case had Co.", "enthalpy_at_25_°C_eV": {"CCSD(T)": -2.72, "ωB97M-V": -3.42, "ωB97M(2)": -1.64}}}, "doses": [{"dose": "Ni(CH2CHCH2)2", "sum": "Al(s) + Ni(CH2CHCH2)2(g) → Al(CH2CHCH2)* + Ni(CH2CHCH2)*", "steps": [{"step": "Ni(CH2CHCH2)2(g) → Ni(CH2CHCH2)2*", "rev-vdW-DF2": [-0.97, 0.0, 3.8, 3.8, 3.8], "r²SCAN+rVV10": [-1.1, 0.0, 3.8, 3.8, 3.8], "optB88-vdW": [-0.99, 0.0, 3.8, 3.8, 3.8], "RPBE": [0.56, 0.56, -7.2, -6.0, -5.2]}, {"step": "Ni(CH2CHCH2)2* → Ni(CH2CHCH2)* + CH2CHCH2*", "rev-vdW-DF2": [-0.45, 0.13, 11.9, 12.2, 12.5], "r²SCAN+rVV10": [-0.48, 0.22, 10.9, 11.4, 11.7], "optB88-vdW": [-0.46, 0.04, 12.9, 13.0, 13.1], "RPBE": [-0.67, 0.0, 13.0, 13.1, 13.1], "bonds_at_the_saddle": "Ni–C 2.50 Å", "log10_prefactor": 13.3}, {"step": "Al(s) → Al*", "reaction_energy_eV": {"rev-vdW-DF2": 0.18, "r²SCAN+rVV10": 0.28, "optB88-vdW": 0.12, "RPBE": 0.33}}, {"step": "AlH(CH2CHCH2)* → Al(CH2CHCH2)* + H*", "rev-vdW-DF2": [-0.12, 0.1, 12.4, 12.6, 12.7], "r²SCAN+rVV10": [-0.16, 0.1, 12.4, 12.5, 12.6], "optB88-vdW": [-0.08, 0.11, 12.3, 12.5, 12.6], "RPBE": [-0.11, 0.09, 12.5, 12.7, 12.7], "bonds_at_the_saddle": "Al–H 2.56 Å", "log10_prefactor": 13.4}, {"step": "Al* + H* → AlH*", "rev-vdW-DF2": [-0.31, 0.28, 10.4, 10.9, 11.2], "r²SCAN+rVV10": [-0.34, 0.34, 9.8, 10.4, 10.8], "optB88-vdW": [-0.37, 0.26, 10.6, 11.0, 11.4], "RPBE": [-0.43, 0.27, 10.5, 11.0, 11.3], "bonds_at_the_saddle": "Al–H 2.43 Å", "log10_prefactor": 13.3}, {"step": "AlH* + CH2CHCH2* → AlH(CH2CHCH2)*", "rev-vdW-DF2": [-0.33, 0.33, 9.0, 9.6, 10.0], "r²SCAN+rVV10": [-0.36, 0.3, 9.3, 9.9, 10.2], "optB88-vdW": [-0.36, 0.36, 8.7, 9.4, 9.8], "RPBE": [-0.63, 0.47, 7.6, 8.4, 9.0], "bonds_at_the_saddle": "Al–C 3.16 Å", "log10_prefactor": 12.5}]}, {"dose": "AlH3(N(CH3)3)", "sum": "3 AlH3(N(CH3)3)(g) + Al(CH2CHCH2)* + Ni(CH2CHCH2)* → NiAl3(s) + Al(s) + 3 N(CH3)3(g) + 2 CH3CHCH2(g) + 7/2 H2(g)", "steps": [{"step": "AlH3(N(CH3)3)(g) → AlH3(N(CH3)3)*", "times": "3", "rev-vdW-DF2": [-1.94, 0.0, 4.9, 4.9, 4.9], "r²SCAN+rVV10": [-2.34, 0.0, 4.9, 4.9, 4.9], "optB88-vdW": [-1.83, 0.0, 4.9, 4.9, 4.9], "RPBE": [-1.05, 0.0, 4.9, 4.9, 4.9]}, {"step": "AlH3(N(CH3)3)* → AlH2(N(CH3)3)* + H*", "times": "3", "rev-vdW-DF2": [-0.12, 0.1, 12.4, 12.6, 12.7], "r²SCAN+rVV10": [-0.17, 0.09, 12.5, 12.7, 12.8], "optB88-vdW": [-0.08, 0.12, 12.2, 12.4, 12.5], "RPBE": [-0.11, 0.1, 12.4, 12.5, 12.6], "bonds_at_the_saddle": "Al–H 2.33 Å", "log10_prefactor": 13.4}, {"step": "AlH2(N(CH3)3)* → AlH(N(CH3)3)* + H*", "times": "3", "rev-vdW-DF2": [-0.03, 0.16, 11.9, 12.1, 12.3], "r²SCAN+rVV10": [-0.09, 0.15, 12.0, 12.3, 12.4], "optB88-vdW": [0.01, 0.19, 11.6, 11.9, 12.1], "RPBE": [-0.03, 0.16, 11.9, 12.2, 12.3], "bonds_at_the_saddle": "Al–H 2.59 Å", "log10_prefactor": 13.5}, {"step": "AlH(N(CH3)3)* → AlH* + N(CH3)3*", "times": "3", "rev-vdW-DF2": [0.06, 0.64, 7.0, 8.1, 8.9], "r²SCAN+rVV10": [0.11, 0.76, 5.7, 7.1, 8.0], "optB88-vdW": [0.04, 0.61, 7.3, 8.4, 9.1], "RPBE": [0.22, 0.49, 8.6, 9.4, 10.0], "bonds_at_the_saddle": "Al–N 3.53 Å", "log10_prefactor": 13.7}, {"step": "N(CH3)3* → N(CH3)3(g)", "times": "3", "rev-vdW-DF2": [1.01, 1.01, 7.0, 8.6, 9.8], "r²SCAN+rVV10": [1.1, 1.1, 6.0, 7.8, 9.0], "optB88-vdW": [1.09, 1.09, 6.1, 7.9, 9.1], "RPBE": [0.15, 0.15, 13.0, 13.1, 13.1], "log10_prefactor": 17.5}, {"step": "Ni(CH2CHCH2)* → Ni(CH2CHCH)* + H*", "rev-vdW-DF2": [0.55, 1.24, 0.4, 2.4, 3.9], "r²SCAN+rVV10": [0.41, 1.19, 1.0, 2.9, 4.3], "optB88-vdW": [0.65, 1.39, -1.2, 1.1, 2.7], "RPBE": [0.95, 1.52, -2.5, 0.0, 1.8], "bonds_at_the_saddle": "C–H 1.62 Å", "log10_prefactor": 13.3}, {"step": "Ni(CH2CHCH)* → Ni* + CH2CHCH*", "rev-vdW-DF2": [0.49, 0.89, 3.6, 5.3, 6.4], "r²SCAN+rVV10": [0.56, 1.04, 2.0, 3.9, 5.3], "optB88-vdW": [0.48, 0.83, 4.2, 5.7, 6.8], "RPBE": [0.56, 0.87, 3.8, 5.4, 6.5], "bonds_at_the_saddle": "Ni–C 2.42 Å", "log10_prefactor": 13.1}, {"step": "Ni* → Ni(s)", "reaction_energy_eV": {"rev-vdW-DF2": -0.96, "r²SCAN+rVV10": -1.2, "optB88-vdW": -0.92, "RPBE": -0.87}}, {"step": "Al(CH2CHCH2)* + H* → AlH(CH2CHCH2)*", "rev-vdW-DF2": [0.12, 0.22, 10.9, 11.3, 11.6], "r²SCAN+rVV10": [0.16, 0.26, 10.4, 10.9, 11.3], "optB88-vdW": [0.08, 0.19, 11.1, 11.5, 11.8], "RPBE": [0.11, 0.2, 11.1, 11.5, 11.7], "bonds_at_the_saddle": "Al–H 2.56 Å", "log10_prefactor": 13.2}, {"step": "AlH(CH2CHCH2)* → AlH* + CH2CHCH2*", "rev-vdW-DF2": [0.33, 0.66, 5.0, 6.1, 7.0], "r²SCAN+rVV10": [0.36, 0.66, 5.0, 6.2, 7.0], "optB88-vdW": [0.36, 0.72, 4.4, 5.6, 6.5], "RPBE": [0.63, 1.1, 0.3, 2.3, 3.7], "bonds_at_the_saddle": "Al–C 3.16 Å", "log10_prefactor": 12.0}, {"step": "AlH* → Al* + H*", "times": "4", "rev-vdW-DF2": [0.31, 0.59, 7.1, 8.2, 8.9], "r²SCAN+rVV10": [0.34, 0.68, 6.2, 7.4, 8.2], "optB88-vdW": [0.37, 0.63, 6.7, 7.8, 8.6], "RPBE": [0.43, 0.7, 5.9, 7.2, 8.1], "bonds_at_the_saddle": "Al–H 2.43 Å", "log10_prefactor": 13.3}, {"step": "CH2CHCH* + H* → CH2CHCH2*", "rev-vdW-DF2": [-0.18, 0.69, 5.6, 6.9, 7.9], "r²SCAN+rVV10": [0.0, 0.78, 4.6, 6.1, 7.1], "optB88-vdW": [-0.27, 0.7, 5.4, 6.8, 7.8], "RPBE": [-0.43, 0.66, 5.9, 7.2, 8.1], "bonds_at_the_saddle": "C–H 1.79 Å", "log10_prefactor": 13.0}, {"step": "CH2CHCH2* + H* → CH3CHCH2*", "times": "2", "rev-vdW-DF2": [-0.17, 0.88, 4.4, 6.0, 7.2], "r²SCAN+rVV10": [-0.07, 1.02, 2.9, 4.8, 6.1], "optB88-vdW": [-0.21, 0.85, 4.7, 6.3, 7.4], "RPBE": [-0.37, 0.78, 5.5, 7.0, 8.0], "bonds_at_the_saddle": "C–H 1.64 Å", "log10_prefactor": 13.8}, {"step": "CH3CHCH2* → CH3CHCH2(g)", "times": "2", "rev-vdW-DF2": [0.42, 0.42, 13.0, 13.1, 13.1], "r²SCAN+rVV10": [0.55, 0.55, 11.7, 12.5, 13.1], "optB88-vdW": [0.38, 0.38, 13.0, 13.1, 13.1], "RPBE": [-0.35, 0.0, 13.0, 13.1, 13.1], "log10_prefactor": 16.7}, {"step": "1/3 Ni(s) + Al* → 1/3 NiAl3(s)", "times": "3", "reaction_energy_eV": {"rev-vdW-DF2": -0.74, "optB88-vdW": -0.7, "RPBE": -0.86}}, {"step": "2 H* → H2*", "times": "7/2", "note": "Its top is the highest of several saddles.", "rev-vdW-DF2": [0.57, 0.78, 5.4, 6.9, 7.9], "r²SCAN+rVV10": [0.86, 0.87, 4.4, 6.1, 7.3], "optB88-vdW": [0.44, 0.78, 5.5, 7.0, 8.0], "RPBE": [0.36, 0.74, 5.8, 7.3, 8.3], "bonds_at_the_saddle": "H–H 1.26 Å", "log10_prefactor": 13.8}, {"step": "H2* → H2(g)", "times": "7/2", "rev-vdW-DF2": [0.04, 0.04, 11.8, 11.7, 11.6], "r²SCAN+rVV10": [0.04, 0.04, 11.8, 11.7, 11.6], "optB88-vdW": [0.05, 0.05, 11.6, 11.6, 11.5], "RPBE": [-0.01, 0.0, 12.3, 12.1, 11.9], "log10_prefactor": 12.0}, {"step": "Al* → Al(s)", "reaction_energy_eV": {"rev-vdW-DF2": -0.18, "r²SCAN+rVV10": -0.28, "optB88-vdW": -0.12, "RPBE": -0.33}}]}]}, "competing_reactions": {"fastest_steps_of_each_reactant_and_ligand": {"Ni(CH2CHCH2)2*": [{"step": "Ni(CH2CHCH2)2* → Ni(CH2CHCH2)* + CH2CHCH2*", "values": "as above"}, {"step": "Ni(CH2CHCH2)2* → Ni(CH2CHCH2)2(g)", "rev-vdW-DF2": [0.97, 0.97, 7.8, 9.5, 10.7], "r²SCAN+rVV10": [1.1, 1.1, 6.4, 8.3, 9.7], "optB88-vdW": [0.99, 0.99, 7.5, 9.3, 10.5], "RPBE": [-0.56, 0.0, 13.0, 13.1, 13.1], "log10_prefactor": 18.0}, {"step": "Ni(CH2CHCH2)2* → Ni(CH2CHCH2)(CH2CHCH)* + H*", "rev-vdW-DF2": [-0.47, 0.64, 7.4, 8.4, 9.1], "r²SCAN+rVV10": [-0.69, 0.57, 8.2, 9.1, 9.7], "optB88-vdW": [-0.31, 0.77, 6.0, 7.3, 8.2], "RPBE": [-0.46, 0.75, 6.3, 7.5, 8.4], "bonds_at_the_saddle": "C–H 1.79 Å", "log10_prefactor": 14.1}], "AlH3(N(CH3)3)*": [{"step": "AlH3(N(CH3)3)* → AlH2(N(CH3)3)* + H*", "values": "as above"}, {"step": "AlH3(N(CH3)3)* → AlH3* + N(CH3)3*", "note": "Its top isn't a converged saddle, but is held where a learned potential's was.", "rev-vdW-DF2": [0.21, 6.3, 7.8, 8.8], "r²SCAN+rVV10": [0.3, 0.92, 5.3, 7.0, 8.1], "optB88-vdW": [0.16, 6.3, 7.8, 8.8], "RPBE": [0.38, 0.64, 8.3, 9.4, 10.2], "log10_prefactor": 15.0}, {"step": "AlH3(N(CH3)3)* → AlH3(N(CH3)3)(g)", "rev-vdW-DF2": [1.94, 1.94, -2.9, 0.6, 3.0], "r²SCAN+rVV10": [2.34, 2.34, -7.1, -2.9, 0.0], "optB88-vdW": [1.83, 1.83, -1.7, 1.6, 3.8], "RPBE": [1.05, 1.05, 6.6, 8.4, 9.6], "log10_prefactor": 17.7}], "CH2CHCH2*": [{"step": "CH2CHCH2* → CH2CHCH* + H*", "rev-vdW-DF2": [0.18, 0.87, 4.7, 6.0, 7.0], "r²SCAN+rVV10": [0.0, 0.78, 5.6, 6.8, 7.7], "optB88-vdW": [0.27, 0.97, 3.6, 5.2, 6.2], "RPBE": [0.43, 1.09, 2.3, 4.1, 5.3], "bonds_at_the_saddle": "C–H 1.79 Å", "log10_prefactor": 13.7}], "N(CH3)3*": [{"step": "N(CH3)3* → N(CH3)3(g)", "values": "as above"}, {"step": "N(CH3)3* → CH3N(CH2)CH3* + H*", "rev-vdW-DF2": [0.48, 1.29, 0.3, 2.4, 3.9], "r²SCAN+rVV10": [0.32, 1.23, 0.9, 2.9, 4.4], "optB88-vdW": [0.58, 1.41, -1.0, 1.4, 3.0], "RPBE": [0.74, 1.51, -2.1, 0.5, 2.3], "bonds_at_the_saddle": "C–H 1.55 Å", "log10_prefactor": 13.7}]}, "the_precursor_alone": {"about": "One dose and purge of the precursor on the clean face at 400 °C, in rev-vdW-DF2's simulation.", "gases_given_off_less_taken_up_per_nm2": {"H2(g)": 7.5, "Ni(CH2CHCH2)2(g)": -1.6, "C2H2(g)": 0.59, "CH3CHCH2(g)": 0.017}, "left_on_each_nm2": {"C2*": 4.3}, "one_of_its_routes": "3/2 NiAl(s) + Ni(CH2CHCH2)2(g) → 1/2 Ni5Al3(s) + 3 C2H2(g) + 2 H2(g)", "steps": [{"step": "Ni(CH2CHCH2)2(g) → Ni(CH2CHCH2)2*", "values": "as above"}, {"step": "Ni(CH2CHCH2)2* → Ni(CH2CHCH2)* + CH2CHCH2*", "values": "as above"}, {"step": "Ni(CH2CHCH2)* → Ni(CH2CHCH)* + H*", "values": "as above"}, {"step": "Ni(CH2CHCH)* → Ni* + CH2CHCH*", "values": "as above"}, {"step": "CH2CHCH2* → CH2CHCH* + H*", "values": "as above"}, {"step": "CH2CHCH* → CHCHCH* + H*", "times": "2", "rev-vdW-DF2": [0.04, 0.65, 7.4, 8.4, 9.1], "r²SCAN+rVV10": [-0.08, 0.66, 7.2, 8.3, 9.1], "optB88-vdW": [0.07, 0.68, 7.1, 8.2, 9.0], "RPBE": [0.17, 0.71, 6.7, 7.9, 8.7], "bonds_at_the_saddle": "C–H 1.83 Å", "log10_prefactor": 14.1}, {"step": "CHCHCH* → C2H2* + CH*", "times": "2", "rev-vdW-DF2": [0.06, 0.96, 3.2, 4.9, 6.1], "r²SCAN+rVV10": [0.0, 0.92, 3.6, 5.3, 6.4], "optB88-vdW": [0.09, 1.05, 2.2, 4.1, 5.4], "RPBE": [0.0, 0.91, 3.8, 5.4, 6.5], "bonds_at_the_saddle": "C–C 1.90 Å", "log10_prefactor": 13.4}, {"step": "2 CH* → C2H2*", "rev-vdW-DF2": [-0.52, 0.97, 2.6, 4.4, 5.7], "r²SCAN+rVV10": [-0.52, 1.05, 1.7, 3.7, 5.1], "optB88-vdW": [-0.5, 0.96, 2.7, 4.5, 5.8], "RPBE": [-0.55, 0.98, 2.5, 4.3, 5.6], "bonds_at_the_saddle": "C–C 2.20 Å", "log10_prefactor": 13.0}, {"step": "C2H2* → C2H2(g)", "times": "3", "rev-vdW-DF2": [2.15, 2.15, -5.3, -1.4, 1.3], "r²SCAN+rVV10": [2.46, 2.46, -8.5, -4.1, -1.0], "optB88-vdW": [2.06, 2.06, -4.3, -0.6, 2.0], "RPBE": [1.46, 1.46, 2.0, 4.6, 6.5], "log10_prefactor": 17.5}, {"step": "2 H* → H2*", "times": "2", "values": "as above"}, {"step": "H2* → H2(g)", "times": "2", "values": "as above"}, {"step": "Ni* → Ni(s)", "values": "as above"}, {"step": "5/2 NiAl(s) → 1/2 Ni5Al3(s) + Al*", "times": "3/5", "reaction_energy_eV": {"rev-vdW-DF2": 1.19, "r²SCAN+rVV10": 1.42, "optB88-vdW": 1.12, "RPBE": 1.33}}, {"step": "2/3 Ni(s) + Al* → 1/3 Ni2Al3(s)", "times": "3/2", "reaction_energy_eV": {"rev-vdW-DF2": -1.22, "r²SCAN+rVV10": -1.33, "optB88-vdW": -1.2, "RPBE": -1.33}}, {"step": "5/9 Ni2Al3(s) → 2/9 Ni5Al3(s) + Al*", "times": "9/10", "reaction_energy_eV": {"rev-vdW-DF2": 0.91, "r²SCAN+rVV10": 1.05, "optB88-vdW": 0.9, "RPBE": 1.02}}]}, "by_thermodynamics": {"about": "Each reactant's most favourable overall reaction by itself or with the film, whatever its rate, among the calculated solids and this network's gases, by rev-vdW-DF2's free energy at 300 °C.", "Ni(CH2CHCH2)2": {"reaction": "3/2 NiAl(s) + Ni(CH2CHCH2)2(g) → 1/2 Ni5Al3(s) + 7/2 C(s) + 5/2 CH4(g)", "electronic energy, and free energy at 200, 300 and 400 °C with each gas at 1 bar, in eV": {"rev-vdW-DF2": [-4.17, -4.91, -5.05, -5.19], "r²SCAN+rVV10": [-4.21, -4.95, -5.09, -5.23], "optB88-vdW": [-4.21, -4.95, -5.1, -5.23], "RPBE": [-3.55, -4.29, -4.43, -4.57]}, "agreement": "The functionals agree on the sign at 300 °C, where they differ by up to 0.67 eV, or 14% of its mean size."}, "AlH3(N(CH3)3)": {"reaction": "AlH3(N(CH3)3)(g) → AlN(s) + 3 CH4(g)", "electronic energy, and free energy at 200, 300 and 400 °C with each gas at 1 bar, in eV": {"rev-vdW-DF2": [-4.87, -5.97, -6.21, -6.44], "r²SCAN+rVV10": [-5.29, -6.39, -6.63, -6.86], "optB88-vdW": [-4.94, -6.04, -6.27, -6.5], "RPBE": [-4.98, -6.09, -6.32, -6.55]}, "agreement": "The functionals agree on the sign at 300 °C, where they differ by up to 0.42 eV, or 7% of its mean size."}}, "decomposition_in_the_gas": {"method": "Single points in Gaussian bases in our DFT code, on PBE0-D3(BJ) structures, for the single steps that a search with the learned potential OrbMol-v2 found likeliest. Saddles have transition-state theory's rates, and bonds that break without one a ceiling, from rejoining at every collision. The rates are for 10 Pa of the vapour in 100 Pa of N2, and are forward ones alone, so less is lost where the products rejoin. Surfaces, chains and routes of several steps aren't counted, and can be far faster. Against 5 measured rates of silanes' and aluminium alkyls' eliminations at high pressure, the rates were off by a mean factor of 18.1 in ωB97M-V, 19.8 in PBE0-D3(BJ) and 86.0 in r²SCAN-D4. As free-energy barriers, in ωB97M-V, 8 differences between them of over 0.2 eV (0.68 on average) were 29% off, and 100% had the right sign. So ωB97M-V missed our pass mark (tenfold, with differences under 50% off and 85% right in sign). No transition metal's rate was checked, nor the slowing at low pressure. These rates aren't in the simulation.", "Ni(CH2CHCH2)2": {"fastest_at_400_°C": "Ni(CH2CHCH2)2 → Ni + CH2CHCH2CH2CHCH2", "doubts": ["Some of these results are doubtful; see the notes after them."], "log10 of a ceiling on the calculated channels' forward rate per second at 200, 300 and 400 °C": {"ωB97M-V": [-9.1, -4.5, -1.2], "PBE0-D3(BJ)": [-11.0, -6.0, -2.5], "r²SCAN-D4": [-18.6, -11.8, -7.0], "ωB97M(2)": [-25.7, -17.7, -12.1], "CCSD(T)": [-18.4, -12.1, -7.7]}, "notes_on_the_results": {"doubts": ["The fastest channel, Ni(CH2CHCH2)2 → Ni + CH2CHCH2CH2CHCH2, needs a change of spin, so its real rate may be lower by many powers of ten.", "ωB97M-V's energy of Ni(CH2CHCH2)2 → Ni + CH2CHCH2CH2CHCH2 is 84 kJ/mol below CCSD(T)'s 334 (both electronic), so the main value is unsure.", "The energy of Ni(CH2CHCH2)2 → Ni + CH2CHCH2CH2CHCH2 by ωB97M(2) lies 66 kJ/mol outside the other functionals' 250 to 357 (all electronic). Either side may be wrong."]}}, "AlH3(N(CH3)3)": {"fastest_at_400_°C": "AlH3(N(CH3)3) → AlH3 + N(CH3)3", "log10 of a ceiling on the calculated channels' forward rate per second at 200, 300 and 400 °C": {"ωB97M-V": [2.3, 4.2, 5.3], "PBE0-D3(BJ)": [2.3, 4.2, 5.3], "r²SCAN-D4": [2.0, 4.1, 5.2], "ωB97M(2)": [2.2, 4.2, 5.3], "CCSD(T)": [2.1, 4.1, 5.3]}}}}, "simulated_growth": {"about": "Simulated every 25 °C. Growth is the metal's atoms a nm² in the last cycle, and counts from 0.15. It's unlimited, as in chemical vapour deposition, if it's over 30 or if a dose of the precursor by itself still deposits over a quarter as much after 200 to 1,900 s of it, on the shared steps, which lack any traps or routes that this cycle's add. That deposit may then still be changing, by tenfold or more. What one reactant deposits otherwise is named at about that share, and etching is a net loss of the metal. Such rates assume an endless supply of gas. Self-limited growth needn't be saturated, since the cycle may clear the residues that stop a reactant by itself. A window is where growth is self-limited, the metal's share of the deposit is within 9 at.% of the film's, the precursor doesn't go on depositing with its residues, and no foreign solid is named. One is named only if it's favoured at the end of every dose (in unlimited growth, of the precursor's), among the elements and the incomplete set of compounds, nearly all binary, that were calculated. The face also has to hold over one atom a nm² of each of its foreign elements, even if only in whole ligands, so a solid may be favoured within a window too. Of several, the one that gains most for each of its atoms is named, though another may be more stable. All four functionals put every checked deposition from a halide, a carbonyl or RuO4 too far uphill, by about half of its enthalpy's mean size, so a lack of growth, or etching, may be false even where they agree.", "doubt": "Any metal from the precursor by itself grows at this compound face's rates, though it would soon cover the face, so such growth may be false. The precursor's carbon has no sink in the model's main runs, so any that stays shuts the face, and limits the growth by assumption. A lack of deposition by the precursor alone, or a window's upper end, is therefore no sign that it's stable. In the other limit, if its carbon can also become graphite with no barrier, which may be too easy, the precursor alone first goes on depositing at 150 °C in rev-vdW-DF2. Only bare C atoms and chains become graphite, so any other fragments can jam the face, and delay that by over 100 K. In rev-vdW-DF2 at 200 to 400 °C a dose converts or removes nearly all of the main solid in the one layer within reach, so with a deeper reach it might go on.", "rev-vdW-DF2": {"outcomes": {"50 to 75 °C": "the cycles deposit an excess of the co-reactant's metal; the co-reactant by itself, from the clean face, goes on depositing its own metal", "100 °C": "the cycles deposit an excess of the co-reactant's metal, with solid Al4C3 favoured; the co-reactant by itself, from the clean face, goes on depositing its own metal", "125 to 175 °C": "the cycles deposit an excess of the co-reactant's metal, off the film's composition, with solid Al4C3 favoured; the co-reactant by itself, from the clean face, goes on depositing its own metal", "200 °C": "the cycles deposit an excess of the co-reactant's metal, off the film's composition, with solid Al4C3 favoured; a dose converts or removes nearly all of the main solid within reach, so the amounts may depend on that assumed depth; the co-reactant by itself, from the clean face, goes on depositing its own metal", "225 to 400 °C": "the cycles deposit an excess of the co-reactant's metal, off the film's composition; a dose converts or removes nearly all of the main solid within reach, so the amounts may depend on that assumed depth; the co-reactant by itself, from the clean face, goes on depositing its own metal", "425 to 650 °C": "the cycles deposit an excess of the co-reactant's metal, off the film's composition; the co-reactant by itself, from the clean face, goes on depositing its own metal"}, "°C": [100, 150, 200, 250, 300, 350, 400], "Ni in a cycle": [0.031, 2.0, 3.5, 3.8, 4.0, 3.7, 3.5], "Al in a cycle": [1400000, 14000000, 13000000, 12000000, 12000000, 11000000, 11000000], "Ni from the precursor alone, with no sink for its carbon": [0.011, 0, 0.0064, 0.067, 0.32, 0, 0], "the same if its residues can form solids": [0.011, 0, 0.0069, 0.086, 0.51, 0.75, 0], "Ni from the precursor alone, if its residues can form solids, and its carbon graphite, with no barrier": [0.011, 0.25, 3.2, 39, 420, 3300, 17000], "atoms from AlH3(N(CH3)3) alone, in one dose after a long exposure of the clean face": [1400000, 14000000, 13000000, 12000000, 12000000, 11000000, 11000000], "C left in broken ligands by its first dose": [6.4, 7.8, 8.6, 8.6, 8.6, 8.6, 8.6]}, "r²SCAN+rVV10": {"outcomes": {"50 to 75 °C": "no growth of NiAl, with solid C favoured", "100 °C": "no growth of NiAl, with solid C favoured; the co-reactant by itself, from the clean face, goes on depositing its own metal", "125 to 250 °C": "the cycles deposit an excess of the co-reactant's metal, with solid C favoured; the co-reactant by itself, from the clean face, goes on depositing its own metal", "275 to 650 °C": "the cycles deposit an excess of the co-reactant's metal, off the film's composition, with solid C favoured; the co-reactant by itself, from the clean face, goes on depositing its own metal"}, "°C": [100, 150, 200, 250, 300, 350, 400], "Ni in a cycle": [0, 0.0087, 0.07, 0.12, 0.39, 1.1, 1.4], "Al in a cycle": [0.18, 15, 500, 8900, 95000, 690000, 3800000], "Ni from the precursor alone, with no sink for its carbon": [0, 0, 0, 0, 0, 0, 0], "Ni from the precursor alone, if its residues can form solids, and its carbon graphite, with no barrier": [0, 0.27, 2.1, 24, 280, 2400, 14000], "atoms from AlH3(N(CH3)3) alone, in one dose after a long exposure of the clean face": [0.6, 18, 510, 8900, 95000, 690000, 11000000], "still_changing_in_the_last_cycle": "75 to 100 °C", "C left in broken ligands by its first dose": [6.3, 6.8, 11, 8.6, 8.6, 8.6, 8.6], "at_100_°C_where_the_cycles_give_no_growth": {"left_on_each_nm2": {"Al*": 13, "Al(N(CH3)3)*": 3.4, "CHCHCH*": 1.6, "Ni(CH2CHCH2)*": 1.5}, "most_limiting_step": "None was confirmed. Making Ni(CH2CHCH)* → Ni* + CH2CHCH* ten times faster both ways raises the growth a few cycles later from 0.0029 to 0.022, the most of 18 tried that pile up no residue, but that gain fades. Over the last 20 of 200 more cycles the mean growth is 0.0021 with that haste, and 0.0022 without. No other step was followed so long."}}, "optB88-vdW": {"outcomes": {"50 to 100 °C": "the cycles deposit an excess of the co-reactant's metal; the co-reactant by itself, from the clean face, goes on depositing its own metal", "125 °C": "the cycles deposit an excess of the co-reactant's metal, with solid Al4C3 favoured; the co-reactant by itself, from the clean face, goes on depositing its own metal", "150 to 200 °C": "the cycles deposit an excess of the co-reactant's metal, off the film's composition, with solid Al4C3 favoured; the co-reactant by itself, from the clean face, goes on depositing its own metal", "225 °C": "the cycles deposit an excess of the co-reactant's metal, off the film's composition; the co-reactant by itself, from the clean face, goes on depositing its own metal", "250 to 300 °C": "the cycles deposit an excess of the co-reactant's metal, off the film's composition; a dose converts or removes nearly all of the main solid within reach, so the amounts may depend on that assumed depth; the co-reactant by itself, from the clean face, goes on depositing its own metal", "325 to 350 °C": "the cycles deposit an excess of the co-reactant's metal, off the film's composition; a dose converts or removes nearly all of the main solid within reach, so the amounts may depend on that assumed depth; the co-reactant by itself, from the clean face, goes on depositing its own metal; the precursor by itself deposits more if its residues can form Ni3C (which is unstable to its elements at 300 °C, and so stands for an impure film)", "375 to 625 °C": "the cycles deposit an excess of the co-reactant's metal, off the film's composition; a dose converts or removes nearly all of the main solid within reach, so the amounts may depend on that assumed depth; the co-reactant by itself, from the clean face, goes on depositing its own metal", "650 °C": "the cycles deposit an excess of the co-reactant's metal, off the film's composition; the co-reactant by itself, from the clean face, goes on depositing its own metal"}, "°C": [100, 150, 200, 250, 300, 350, 400], "Ni in a cycle": [0, 0.3, 3.1, 3.9, 5.0, 4.9, 4.2], "Al in a cycle": [1000000, 8300000, 13000000, 12000000, 12000000, 11000000, 11000000], "Ni from the precursor alone, with no sink for its carbon": [0, 0.024, 0.019, 0.051, 0.52, 0, 0], "the same if its residues can form solids": [0, 0.024, 0.019, 0.065, 0.99, 3.7, 0], "Ni from the precursor alone, if its residues can form solids, and its carbon graphite, with no barrier": [0, 0.052, 1.5, 12, 110, 810, 3600], "atoms from AlH3(N(CH3)3) alone, in one dose after a long exposure of the clean face": [1000000, 8300000, 13000000, 12000000, 12000000, 11000000, 11000000], "C left in broken ligands by its first dose": [5.2, 5.1, 6.2, 8.5, 8.5, 8.6, 8.6]}, "RPBE": {"outcomes": {"50 to 650 °C": "the cycles deposit an excess of the co-reactant's metal; the co-reactant by itself, from the clean face, goes on depositing its own metal"}, "°C": [100, 150, 200, 250, 300, 350, 400], "Ni in a cycle": [0, 0, 0, 0, 0, 0, 0], "Al in a cycle": [460000, 3700000, 12000000, 12000000, 12000000, 11000000, 11000000], "Ni from the precursor alone, with no sink for its carbon": [0, 0, 0, 0, 0, 0, 0], "Ni from the precursor alone, if its residues can form solids, and its carbon graphite, with no barrier": [0, 0, 0, 0, 0, 0, 0], "atoms from AlH3(N(CH3)3) alone, in one dose after a long exposure of the clean face": [460000, 3700000, 12000000, 12000000, 12000000, 11000000, 11000000], "C left in broken ligands by its first dose": [0, 0, 0, 0, 0, 0, 0]}, "rev-vdW-DF2, if every adsorbate crowds every other": {"50 to 425 °C": "the cycles deposit an excess of the co-reactant's metal; the co-reactant by itself, from the clean face, goes on depositing its own metal", "450 to 650 °C": "the cycles deposit an excess of the co-reactant's metal; the co-reactant by itself, from the clean face, goes on depositing its own metal; the precursor by itself deposits more if its residues can form Ni3C (which is unstable to its elements at 300 °C, and so stands for an impure film)"}}, "one_simulated_cycle": {"about": "Cycle 8 of rev-vdW-DF2's simulation at 125 °C, on each nm². Only the largest amounts are given.", "doses": [{"dose": "Ni(CH2CHCH2)2", "gases_given_off_less_taken_up": {"Ni(CH2CHCH2)2(g)": -0.58, "H2(g)": 0.24, "C2H2(g)": 0.0099}, "left_after_its_purge": {"Al*": 13, "Ni(CH2CHCH2)*": 3.5, "Al(CH2CHCH2)*": 0.65, "AlH*": 0.28, "C2H2*": 0.19, "CHCHCH*": 0.17}, "change_in_solids": {"Al(s)": -1.0, "NiAl3(s)": 0.2}}, {"dose": "AlH3(N(CH3)3)", "gases_given_off_less_taken_up": {"H2(g)": 8000000, "AlH3(N(CH3)3)(g)": -5300000, "N(CH3)3(g)": 5300000, "CH3CHCH2(g)": 0.66, "C2H6(g)": 0.2, "Ni(CH2CHCH2)2(g)": 0.12, "AlH2(CH2CHCH2)(g)": 0.11}, "left_after_its_purge": {"Al*": 13, "Ni(CH2CHCH2)*": 3.2, "AlH*": 0.54, "C2H2*": 0.23, "C*": 0.077}, "change_in_solids": {"Al(s)": 5300000, "NiAl3(s)": 0.23}}]}, "simulated_window_up_to_400_°C": {"rev-vdW-DF2": "none", "r²SCAN+rVV10": "none", "optB88-vdW": "none", "RPBE": "none", "agreement": "No functional has one.", "rev-vdW-DF2, if every adsorbate crowds every other": "none"}}